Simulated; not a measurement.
{"subject": "A step of wet etching: the Hf–N bond of Hf(OH)₃–NHHf(OH)₃, attacked in water by HF with H₃O⁺, with 3 further water molecules", "context": "The cluster is a free molecule that stands for one site of the oxidised surface of a nitride of Hf, with no lattice to hold it. A metal starts with at most four neighbours here, fewer than it has in many solids, and so may react far more easily than its film. Its levels include its uptake of water, which is taken to be fast, so they aren't like for like with a nonmetal's. It can take up only the case's own few waters, which it shares with any second metal, so it may still have too few. The etchant is met in acidified HF. Clusters and etchants are crossed systematically, so this needn't be a workable etch, and one step's rate isn't a film's etch rate.", "cluster_smiles": "[OH][Hf]([OH])([OH])[NH:2][Hf:1]([OH])([OH])[OH]", "etchant_smiles": "[FH:3].[OH3+]", "numbered_atoms": "1 is the centre, 2 leaves it, and 3 or an atom like it attacks. Protons on N, O, S and halogens are free to move, so the names are of the starting forms.", "total_charge": 1, "method": {"search": "A learned potential (OrbMol-v2), with a correction for the solvent that we fitted to DFT, searched at random for the complexes, intermediates and saddles, with protons passing directly or by way of the other molecules. It kept only paths on which the named etchant breaks the named bond, though a water may bind the centre too, and which leave the cluster's other bonds whole. So an attack by another of the molecules, on another bond or on a capping group may be faster. It also left out structures with a further bridge to a metal, which can be much lower. Most of that search ran on a quicker network that we taught to copy the potential, which then refined the lowest. A second search tried more of the waters on each metal, and other ways of sharing them and their protons, at the minima and saddles of the likelier paths, and a third did so again at those that then seemed to decide the barrier. DFT converged those that seemed clearly lower, and ωB97M-V chose among them. B3LYP-D4 binds each of a metal's ligands about 10 kJ/mol more weakly than ωB97M-V. That, and its liking for H₃O⁺, were then allowed for in choosing those forms, the paths and the side wells. All structures are closed shells, so no path by way of radicals, or of the solid's own electrons and holes, was searched.", "structures_and_vibrations": "B3LYP-D4 in PySCF, in a C-PCM continuum of water with SMD's radii (but at least 2 Å for metals), then converged the lowest candidates, followed each saddle downhill to both its ends by relaxations in short steps, and gave the vibrations, by differences of its forces. Its basis is def2-SVP on H to F, and def2-TZVP on heavier atoms without the main groups' f functions, with diffuse functions on N, chalcogens and halogens. Every structure, vibration and energy here is from DFT or beyond. ", "energies": "Final energies are single points by PySCF, in the def2-TZVPD basis with density fitting, in SMD's continuum of water at 25 °C, with SMD18's radii for Br and I and at least 2 Å for each metal. Elements past Kr have def2's scalar-relativistic core potentials, and there is no other relativity, no spin–orbit coupling and no counterpoise correction. The second continuum is C-PCM, with 1.2 times the van der Waals radii (1.32 Å for H, and at least 2.4 Å for metals) and no surface tensions. The values in a vacuum are on the same structures. There most ions with two or more negative charges don't bind their last electrons, which only the basis holds in. CCSD(T) is a composite estimate of its basis limit in a vacuum, with ωB97M-V's solvation energy added: Hartree–Fock in quadruple zeta, MP2's correlation extrapolated from triple and quadruple zeta (both by PySCF), and Psi4's DLPNO-CCSD(T) less its local MP2 in triple zeta, with its normal cut-offs, but for a tight one on pairs and looser ones on triples. The bases are jun-cc-pV(n+d)Z for H, B to F and Al to Cl, cc-pwCVnZ for the d block, and aug-cc-pwCVnZ less its highest diffuse shell for the heavier p block, with core potentials from Cu on. The d block's outer cores and the heavier p block's d shells are correlated, and other cores are frozen. On 14 small reactions of ours, the local approximation was 0.014 eV (0.6% of their mean size) from canonical CCSD(T) on average, and at most 0.04 eV (3%), and bound every complex a little too weakly.", "charges_and_bond_orders": "Charges, Wiberg's bond orders (both in intrinsic atomic orbitals) and frontier levels are ωB97M-V's in SMD. Atoms are numbered by their lines in that point's own structure, and angles are in degrees.", "free_energies": "A free energy adds to each method's energy the zero-point and thermal terms of a rigid rotor and harmonic oscillator, with Grimme's free-rotor entropy for soft modes, at 1 mol/L. Each state is the lowest arrangement that was found for it, with no symmetry number or entropy of conformers, so values are for one bond. Changes of conformer and of hydrogen bonds, the moves of protons away from an intermediate's centre or within the reactants' and products' complexes, and a metal's uptake of water are all taken to be fast.", "barriers_and_rates": "The barrier is the largest rise in free energy along the path, from the separate reactants, their complex, or any intermediate that is reached before that rise's top. B3LYP-D4, with estimated thermal terms, judges which minima off the path are so reached. But where such a minimum seemed deep enough to raise the barrier, and its way in lay within about 30 kJ/mol of that top, ωB97M-V at 25 °C settles it for all methods. Every method's barrier is along the path that is lowest by ωB97M-V, which needn't be its own lowest. Rates are Eyring's, with no tunnelling or recrossing. The continuum is that of pure water at 25 °C at every temperature, which is a rough stand-in for a hot or concentrated bath, and its own entropy is counted in the energy. Bringing molecules together costs a gas's entropy here, so a barrier from the separate reactants probably grows too fast with temperature, by roughly 15 kJ/mol in 100 K, and these rates give no reliable activation energy."}, "known_errors": "These calculations missed their check against measurements, in every method. On 31 measured rates of molecules in water, ωB97M-V's barriers are 13 kJ/mol (17%) off on average, which is over a hundredfold in rate. It orders 49 of 53 clearly different pairs of molecules' rates rightly, but its differences are about as far off as the measured ones are large. Against 19 etch rates of Si, Ge and their compounds, each taken as one site's barrier, it's 27 kJ/mol (30%) off, and orders only 16 of 21 clear pairs rightly, so it doesn't predict selectivities. Its 22 activation energies are 30 kJ/mol (51%) too low on average. No molecule tested an oxidation, fluoride's attack on Si, or any bond of Si or Ge but Si–O, and nothing tested HfO₂, ZrO₂, a low-k film or any III–V compound but AlN. For metals, ωB97M-V's barriers are 15 kJ/mol (29%) too low on average for eight exchanges on dissolved Al and Ga. Against nine etch rates of metals' oxides they are 44 (54%) too low, and order only 8 of 14 clear pairs rightly. In our own tests, three new searches in place of the one, with an earlier and less thorough way of following them up, moved 102 barriers by 4 kJ/mol (6%) on average, 13 of them by over 10, and by at most 26. Converging and vibrating the structures again in a triple-zeta basis on every atom moved 21 smaller cases' barriers by 1.2 kJ/mol (1.4%) on average, and by at most 4. The forces leave out the grid's response. Adding it, on a finer grid, moved 34 structures' free energies by 0.3 kJ/mol on average (0.4% of a typical barrier), and by at most 3.", "separate_reactants": {"about": "The zero of every level is the cluster alone at 1 mol/L, and the etchant together with its waters at 1 mol/L, each in the continuum. That leaves out the coming together of HF and H₃O⁺ from a dilute bath, whose free energy is +21 kJ/mol by ωB97M-V at 1 mol/L, from three waters round each. Its metal has taken up no more water there, so the other levels include any that it then binds.", "cluster": {"centre": "Hf6", "centre's_charge": 1.81, "centre's_neighbours": [{"atoms": "Hf6–N5", "group": "NH(Hf), which leaves", "length_ang": 2.059, "bond_order": 0.9, "charge": -1.08, "hydrogen_bonds_accepted": 0}, {"atoms": "Hf6–O7", "group": "OH", "length_ang": 1.986, "bond_order": 0.88, "charge": -0.89, "hydrogen_bonds_accepted": 0, "angle_from_the_leaving_atom": 102}, {"atoms": "Hf6–O8", "group": "OH", "length_ang": 2.0, "bond_order": 0.86, "charge": -0.87, "hydrogen_bonds_accepted": 0, "angle_from_the_leaving_atom": 110}, {"atoms": "Hf6–O9", "group": "OH", "length_ang": 2.008, "bond_order": 0.83, "charge": -0.89, "hydrogen_bonds_accepted": 0, "angle_from_the_leaving_atom": 111}], "highest_filled_eV": -9.522, "lowest_empty_eV": 0.523}, "etchant_with_its_waters": {"molecules": "HF + H₃O⁺ + 3 H₂O", "highest_filled_eV": -12.274, "imaginary_modes_counted_as_real_per_cm": ["30i"]}}, "mechanism": "binding first: the metal takes a new group, beside its waters or in place of one, and the bond breaks afterwards", "lowest_path_found": [{"point": "the reactants' complex", "molecules": "Hf₂H₁₇NO₁₀²⁺ + F⁻", "free_energy_at_25_C_kJ_per_mol": {"ωB97M-V": -230.7, "PBE0-D3(BJ)": -196.5, "r²SCAN-D4": -215.6, "LC-ωPBE-D3(BJ)": -232.6, "ωB97M-V in C-PCM": -266.6}, "energy_without_thermal_terms_by_ωB97M-V_kJ_per_mol": -315.5, "centre": "Hf6", "centre's_charge": 1.75, "centre's_neighbours": [{"atoms": "Hf6–N5", "group": "NH₂(Hf), which leaves", "length_ang": 2.228, "bond_order": 0.54, "charge": -0.97, "hydrogen_bonds_accepted": 0}, {"atoms": "Hf6–O7", "group": "OH₂", "length_ang": 2.303, "bond_order": 0.34, "charge": -0.68, "hydrogen_bonds_accepted": 0, "angle_from_the_leaving_atom": 178}, {"atoms": "Hf6–O8", "group": "OH", "length_ang": 2.054, "bond_order": 0.71, "charge": -0.83, "hydrogen_bonds_accepted": 1, "angle_from_the_leaving_atom": 84}, {"atoms": "Hf6–O9", "group": "OH", "length_ang": 1.994, "bond_order": 0.89, "charge": -0.84, "hydrogen_bonds_accepted": 0, "angle_from_the_leaving_atom": 100}, {"atoms": "Hf6–O11", "group": "OH₂", "length_ang": 2.253, "bond_order": 0.38, "charge": -0.72, "hydrogen_bonds_accepted": 0, "angle_from_the_leaving_atom": 83}, {"atoms": "Hf6–O13", "group": "OH", "length_ang": 2.058, "bond_order": 0.68, "charge": -0.84, "hydrogen_bonds_accepted": 1, "angle_from_the_leaving_atom": 101}]}, {"point": "saddle 1", "what": "Between the two ends of its descents, Hf6–F10 forms.", "unstable_mode_per_cm": "123i", "that_mode_mostly_changes": ["Hf6–F10"], "free_energy_at_25_C_kJ_per_mol": {"ωB97M-V": -198.5, "PBE0-D3(BJ)": -159.2, "r²SCAN-D4": -181.4, "LC-ωPBE-D3(BJ)": -195.9, "ωB97M-V in C-PCM": -231.2}, "energy_without_thermal_terms_by_ωB97M-V_kJ_per_mol": -293.8, "centre": "Hf6", "centre's_charge": 1.78, "centre's_neighbours": [{"atoms": "Hf6–N5", "group": "NH₂(Hf), which leaves", "length_ang": 2.221, "bond_order": 0.55, "charge": -0.98, "hydrogen_bonds_accepted": 0}, {"atoms": "Hf6–O3", "group": "OH₂", "length_ang": 2.236, "bond_order": 0.39, "charge": -0.71, "hydrogen_bonds_accepted": 0, "angle_from_the_leaving_atom": 115}, {"atoms": "Hf6–O7", "group": "OH", "length_ang": 1.981, "bond_order": 0.94, "charge": -0.82, "hydrogen_bonds_accepted": 0, "angle_from_the_leaving_atom": 144}, {"atoms": "Hf6–O9", "group": "OH₂", "length_ang": 2.227, "bond_order": 0.42, "charge": -0.69, "hydrogen_bonds_accepted": 0, "angle_from_the_leaving_atom": 75}, {"atoms": "Hf6–F10", "group": "F", "length_ang": 2.916, "bond_order": 0.1, "charge": -0.69, "hydrogen_bonds_accepted": 2, "angle_from_the_leaving_atom": 66}, {"atoms": "Hf6–O11", "group": "OH", "length_ang": 2.014, "bond_order": 0.79, "charge": -0.81, "hydrogen_bonds_accepted": 1, "angle_from_the_leaving_atom": 103}, {"atoms": "Hf6–O13", "group": "OH₂", "length_ang": 2.306, "bond_order": 0.33, "charge": -0.69, "hydrogen_bonds_accepted": 0, "angle_from_the_leaving_atom": 78}]}, {"point": "intermediate 1", "what": "an intermediate with the bond whole, and a new group other than water on the metal", "molecules": "Hf₂H₁₅NO₉F⁺ + H₂O", "free_energy_at_25_C_kJ_per_mol": {"ωB97M-V": -270.8, "PBE0-D3(BJ)": -233.2, "r²SCAN-D4": -251.5, "LC-ωPBE-D3(BJ)": -270.6, "ωB97M-V in C-PCM": -317.3}, "energy_without_thermal_terms_by_ωB97M-V_kJ_per_mol": -360.9, "centre": "Hf6", "centre's_charge": 1.76, "centre's_neighbours": [{"atoms": "Hf6–N5", "group": "NH₂(Hf), which leaves", "length_ang": 2.31, "bond_order": 0.42, "charge": -0.97, "hydrogen_bonds_accepted": 0}, {"atoms": "Hf6–O3", "group": "OH₂", "length_ang": 2.243, "bond_order": 0.37, "charge": -0.73, "hydrogen_bonds_accepted": 0, "angle_from_the_leaving_atom": 88}, {"atoms": "Hf6–O7", "group": "OH₂", "length_ang": 2.258, "bond_order": 0.37, "charge": -0.72, "hydrogen_bonds_accepted": 0, "angle_from_the_leaving_atom": 79}, {"atoms": "Hf6–O8", "group": "OH", "length_ang": 2.038, "bond_order": 0.74, "charge": -0.83, "hydrogen_bonds_accepted": 1, "angle_from_the_leaving_atom": 86}, {"atoms": "Hf6–O9", "group": "OH", "length_ang": 1.966, "bond_order": 0.97, "charge": -0.8, "hydrogen_bonds_accepted": 0, "angle_from_the_leaving_atom": 169}, {"atoms": "Hf6–F10", "group": "F", "length_ang": 1.994, "bond_order": 0.68, "charge": -0.58, "hydrogen_bonds_accepted": 0, "angle_from_the_leaving_atom": 86}]}, {"point": "saddle 2", "what": "Between the two ends of its descents, Hf6–N5 breaks and H21 moves from O9 to N5.", "unstable_mode_per_cm": "144i", "that_mode_mostly_changes": ["N5–H21", "N5–Hf6"], "free_energy_at_25_C_kJ_per_mol": {"ωB97M-V": -213.4, "PBE0-D3(BJ)": -169.0, "r²SCAN-D4": -195.2, "LC-ωPBE-D3(BJ)": -206.4, "ωB97M-V in C-PCM": -253.0}, "energy_without_thermal_terms_by_ωB97M-V_kJ_per_mol": -302.4, "centre": "Hf6", "centre's_charge": 1.78, "centre's_neighbours": [{"atoms": "Hf6–N5", "group": "NH₂(Hf), which leaves", "length_ang": 3.013, "bond_order": 0.13, "charge": -0.99, "hydrogen_bonds_accepted": 1}, {"atoms": "Hf6–O7", "group": "OH", "length_ang": 2.014, "bond_order": 0.85, "charge": -0.86, "hydrogen_bonds_accepted": 0, "angle_from_the_leaving_atom": 155}, {"atoms": "Hf6–O8", "group": "OH", "length_ang": 2.055, "bond_order": 0.7, "charge": -0.83, "hydrogen_bonds_accepted": 1, "angle_from_the_leaving_atom": 67}, {"atoms": "Hf6–O9", "group": "OH₂", "length_ang": 2.339, "bond_order": 0.31, "charge": -0.7, "hydrogen_bonds_accepted": 0, "angle_from_the_leaving_atom": 62}, {"atoms": "Hf6–F10", "group": "F", "length_ang": 2.013, "bond_order": 0.63, "charge": -0.6, "hydrogen_bonds_accepted": 0, "angle_from_the_leaving_atom": 76}, {"atoms": "Hf6–O11", "group": "OH", "length_ang": 2.09, "bond_order": 0.61, "charge": -0.86, "hydrogen_bonds_accepted": 1, "angle_from_the_leaving_atom": 89}, {"atoms": "Hf6–O14", "group": "OH₂", "length_ang": 2.331, "bond_order": 0.31, "charge": -0.69, "hydrogen_bonds_accepted": 0, "angle_from_the_leaving_atom": 131}], "other_changing_bonds": [{"atoms": "N5–H21", "length_ang": 1.955, "bond_order": 0.06}]}, {"point": "the products' complex", "molecules": "HfH₉NO₅ + HfH₈O₅F⁺", "free_energy_at_25_C_kJ_per_mol": {"ωB97M-V": -343.3, "PBE0-D3(BJ)": -304.4, "r²SCAN-D4": -328.0, "LC-ωPBE-D3(BJ)": -344.4, "ωB97M-V in C-PCM": -398.4}, "energy_without_thermal_terms_by_ωB97M-V_kJ_per_mol": -418.3, "centre": "Hf6", "centre's_charge": 1.77, "centre's_neighbours": [{"atoms": "Hf6–N5", "group": "NH₃(Hf), which leaves", "length_ang": 6.625, "bond_order": 0, "charge": -0.8, "hydrogen_bonds_accepted": 0}, {"atoms": "Hf6–O7", "group": "OH", "length_ang": 1.989, "bond_order": 0.89, "charge": -0.85, "hydrogen_bonds_accepted": 0}, {"atoms": "Hf6–O8", "group": "OH₂", "length_ang": 2.237, "bond_order": 0.39, "charge": -0.71, "hydrogen_bonds_accepted": 0}, {"atoms": "Hf6–O9", "group": "OH₂", "length_ang": 2.241, "bond_order": 0.38, "charge": -0.72, "hydrogen_bonds_accepted": 0}, {"atoms": "Hf6–F10", "group": "F", "length_ang": 1.992, "bond_order": 0.68, "charge": -0.58, "hydrogen_bonds_accepted": 0}, {"atoms": "Hf6–O11", "group": "OH", "length_ang": 2.003, "bond_order": 0.85, "charge": -0.86, "hydrogen_bonds_accepted": 0}, {"atoms": "Hf6–O12", "group": "OH₂", "length_ang": 2.221, "bond_order": 0.4, "charge": -0.72, "hydrogen_bonds_accepted": 0}]}], "barrier": {"at_25_C_kJ_per_mol": {"ωB97M-V": 57.4, "PBE0-D3(BJ)": 64.3, "r²SCAN-D4": 56.3, "LC-ωPBE-D3(BJ)": 64.1, "ωB97M-V in C-PCM": 64.3}, "range_over_the_methods_kJ_per_mol": 8.0, "that_range_as_percent_of_ωB97M-V's_barrier": 14, "by_ωB97M-V_it_runs": "from intermediate 1 to saddle 2", "its_parts_by_ωB97M-V_kJ_per_mol": {"energy_in_a_vacuum": 98.2, "the_continuum": -39.7, "zero_point_energy": -2.3, "thermal_enthalpy": -0.6, "minus_T_times_entropy": 1.8}, "the_same_rise_by_the_structures'_B3LYP-D4_kJ_per_mol": 71.8}, "rates": [{"celsius": 25, "barrier_by_ωB97M-V_kJ_per_mol": 57.4, "log10_of_the_rate_per_second_with_1_mol_per_L_of_etchant_with_its_parts_together": {"ωB97M-V": 2.7, "PBE0-D3(BJ)": 1.5, "r²SCAN-D4": 2.9, "LC-ωPBE-D3(BJ)": 1.6, "ωB97M-V in C-PCM": 1.5}}, {"celsius": 80, "barrier_by_ωB97M-V_kJ_per_mol": 57.5, "log10_of_the_rate_per_second_with_1_mol_per_L_of_etchant_with_its_parts_together": {"ωB97M-V": 4.4, "PBE0-D3(BJ)": 3.3, "r²SCAN-D4": 4.5, "LC-ωPBE-D3(BJ)": 3.4, "ωB97M-V in C-PCM": 3.3}}], "net_reaction": {"about": "That bond's reaction with the neutral reagent, between separate molecules in the continuum with no explicit water, each at 1 mol/L but for water, which is pure. Against eight measured equilibria, ωB97M-V's net reactions are 28 kJ/mol (109%) too favourable for the four in which HF replaces a borate's OH, and 6 (47%) off on average for the rest. Against the NBS tables (Wagman et al., J. Phys. Chem. Ref. Data 11, Suppl. 2, 1982), ωB97M-V in SMD hydrates a lone HF 14 kJ/mol (43%) too weakly, and a water 4 kJ/mol (16%) too strongly, which by itself makes the side with HF too high.", "smiles": "F + [OH][Hf]([OH])([OH])[NH][Hf]([OH])([OH])[OH] >> [NH2][Hf]([OH])([OH])[OH] + [OH][Hf]([OH])([OH])[F]", "free_energy_at_25_C_kJ_per_mol": {"ωB97M-V": -119.1, "PBE0-D3(BJ)": -113.5, "r²SCAN-D4": -119.6, "LC-ωPBE-D3(BJ)": -123.5, "CCSD(T)": -112.6, "ωB97M-V in C-PCM": -116.0}, "energy_without_thermal_terms_by_ωB97M-V_kJ_per_mol": -100.9}, "starts_in_the_search": 10701, "series": ["M(OH)₃–NHM(OH)₃, in which what changes is the element M", "Hf(OH)₃–NHHf(OH)₃ with each etchant"], "structures_ang": {"the separate cluster": ["O 2.232 0.226 0.651", "Hf 1.220 0.560 -1.059", "O 1.689 -0.784 -2.447", "O 1.539 2.410 -1.740", "N -0.755 0.407 -0.520", "Hf -1.513 -0.475 1.179", "O 0.118 -0.719 2.287", "O -2.917 0.690 1.996", "O -2.389 -2.227 0.737", "H 3.111 -0.177 0.692", "H 1.105 -1.421 -2.881", "H 1.781 2.649 -2.646", "H -1.417 0.943 -1.093", "H 0.967 -0.441 1.878", "H -2.789 1.306 2.732", "H -1.982 -2.946 0.234"], "the reactants' complex": ["O 0.026 -0.586 -2.607", "Hf 1.804 -0.163 -1.369", "O 1.116 -1.918 -0.128", "O 2.923 0.171 0.451", "N 0.171 1.158 -0.448", "Hf -1.667 0.401 0.559", "O -3.532 -0.370 1.669", "O -2.188 -0.239 -1.322", "O -2.685 2.108 0.717", "F 1.796 0.209 2.573", "O -0.556 1.023 2.417", "O 2.641 1.377 -2.292", "O -1.028 -1.457 1.170", "O 2.828 -1.557 -2.381", "H -0.900 -0.498 -2.180", "H 1.775 -2.415 0.379", "H 2.430 0.182 1.407", "H 0.668 1.796 0.181", "H -3.709 -1.321 1.751", "H 0.031 -1.378 -3.168", "H -4.390 0.077 1.595", "H -0.151 1.748 -1.225", "H 2.685 -2.509 -2.472", "H -2.831 0.250 -1.856", "H 0.410 0.693 2.513", "H -3.289 2.493 1.364", "H 3.573 0.891 0.443", "H -0.555 1.970 2.628", "H 0.286 -1.806 0.458", "H -1.070 -1.808 2.070", "H 3.388 1.477 -2.895"], "saddle 1": ["O -1.860 -1.535 -0.586", "Hf -2.007 0.751 -0.772", "O 3.143 -1.171 -0.309", "O -3.638 0.268 -1.859", "N 0.147 1.071 0.016", "Hf 1.380 -0.542 0.915", "O 2.293 -1.135 2.570", "O -0.716 0.376 -2.567", "O -0.289 -0.203 2.349", "F 1.562 -0.397 -1.992", "O 0.502 -2.222 0.235", "O -2.495 0.547 1.222", "O 2.720 1.308 1.231", "O -2.274 2.714 -0.974", "H -0.970 -1.902 -0.284", "H 3.971 -0.676 -0.197", "H -3.915 -0.585 -2.219", "H 0.707 1.485 -0.736", "H 2.288 -0.746 3.456", "H -1.104 -0.141 -3.290", "H -2.860 1.316 1.684", "H 0.022 1.823 0.703", "H 2.748 -0.920 -1.208", "H 0.233 0.022 -2.398", "H 0.649 -3.111 0.588", "H -0.406 -0.821 3.087", "H -1.209 0.062 1.995", "H -2.109 -2.027 -1.383", "H 3.599 1.168 1.621", "H 2.826 1.998 0.555", "H -2.938 3.225 -1.454"], "intermediate 1": ["O -0.564 2.565 -2.288", "Hf -0.781 1.440 -0.653", "O 0.257 -1.065 1.880", "O -2.379 0.315 -1.196", "N 0.590 -0.233 -1.167", "Hf 1.843 -1.453 0.342", "O 0.339 -3.004 -0.312", "O 2.653 0.334 0.895", "O 2.650 -2.751 1.579", "F 3.046 -1.879 -1.189", "O -1.843 3.367 0.049", "O -1.041 1.062 1.359", "O 1.203 2.339 0.055", "O -2.170 -2.292 -0.480", "H -0.490 3.506 -2.488", "H -0.641 -2.753 -0.363", "H -2.724 0.317 -2.100", "H 3.111 0.459 1.738", "H -0.354 -1.790 2.082", "H -2.264 -1.329 -0.719", "H 2.816 -3.491 2.170", "H -0.306 -0.219 1.745", "H -2.233 3.978 -0.596", "H -2.423 3.366 0.828", "H 1.317 0.164 -1.774", "H 0.390 -3.867 0.128", "H -0.983 1.716 2.069", "H 1.705 2.830 -0.615", "H 1.834 1.644 0.434", "H 0.081 -0.885 -1.772", "H -2.640 -2.393 0.362"], "saddle 2": ["O 2.343 3.135 -0.785", "Hf 1.186 1.889 0.255", "O -0.404 1.183 1.665", "O 0.152 3.842 0.924", "N 1.541 0.045 -0.752", "Hf -0.696 -1.974 -0.707", "O -2.286 -2.951 -1.462", "O -0.988 -0.492 -2.101", "O 0.879 -2.022 1.022", "F 0.776 -2.913 -1.709", "O -1.616 -0.865 0.806", "O -0.577 1.849 -1.144", "O 2.467 1.537 1.747", "O -0.945 -3.933 0.531", "H 2.536 4.080 -0.737", "H -0.746 3.818 1.294", "H 0.198 4.628 0.354", "H -1.668 -0.565 -2.785", "H -0.916 0.337 1.350", "H -1.789 -4.390 0.380", "H 1.406 -1.256 0.701", "H -1.400 2.280 -0.867", "H -0.153 1.045 2.591", "H -2.528 -0.594 0.624", "H 2.496 -0.320 -0.694", "H -2.727 -2.592 -2.245", "H -0.824 0.951 -1.564", "H 2.322 0.977 2.522", "H 1.482 -2.783 1.032", "H 1.282 -0.021 -1.739", "H -0.801 -3.927 1.492"], "the products' complex": ["O 1.554 -1.307 0.218", "Hf 1.279 0.061 -1.297", "O 2.381 -0.806 -2.721", "O 3.284 1.109 -0.783", "N 1.113 1.850 -2.874", "Hf -2.218 -0.890 2.155", "O -1.753 -1.097 4.078", "O -2.394 -0.338 -0.006", "O -0.596 -2.182 1.303", "F -3.244 -2.588 1.976", "O -3.775 0.349 2.385", "O -0.621 0.652 2.092", "O -0.591 -0.568 -1.820", "O 0.553 1.500 -0.001", "H 2.292 -1.931 0.265", "H 4.122 0.659 -0.980", "H 3.389 1.526 0.087", "H -4.350 0.729 1.707", "H -2.944 0.420 -0.253", "H -0.153 1.012 1.247", "H 0.345 2.495 -2.671", "H -1.686 -0.453 -0.733", "H 3.005 -0.572 -3.419", "H -0.842 -2.995 0.838", "H 0.959 1.504 -3.826", "H -1.255 -0.596 4.735", "H 0.018 0.688 2.820", "H -0.763 -1.262 -2.472", "H 0.274 -1.841 0.882", "H 1.965 2.417 -2.910", "H 0.652 2.461 -0.021"]}, "run_times": ["search by a learned potential (OrbMol-v2) plus a model of solvation (31 atoms): 867 s on 32 vCPUs (AMD EPYC).", "convergence of saddles, with the descents to their ends, by B3LYP-D4 in C-PCM water, in PySCF, 4 runs (31 atoms): 1,194 to 2,411 s each on 16 vCPUs (AMD EPYC, Intel Xeon).", "relaxation of the lowest candidates by B3LYP-D4 in C-PCM water, in PySCF, 7 runs (31 atoms): 561 to 1,407 s each on 16 vCPUs (AMD EPYC).", "search by a learned potential (OrbMol-v2) plus a model of solvation, 7 runs (10 to 31 atoms): 53 to 1,938 s each on 16 vCPUs (AMD EPYC, Intel Xeon).", "vibrations by B3LYP-D4 in C-PCM water, in PySCF, 5 runs (31 atoms): 987 to 1,471 s each on 32 vCPUs (AMD EPYC, Intel Xeon).", "def2-TZVPD single points in PySCF, in four functionals in SMD water, and in ωB97M-V also in C-PCM and a vacuum, 11 runs (31 atoms): 944 to 1,755 s each on 8 vCPUs (AMD EPYC, Intel Xeon).", "relaxation of the lowest candidates by B3LYP-D4 in C-PCM water, in PySCF (16 atoms): 346 s on 8 vCPUs (AMD EPYC).", "vibrations by B3LYP-D4 in C-PCM water, in PySCF (16 atoms): 328 s on 16 vCPUs (AMD EPYC).", "relaxation of the lowest candidates by B3LYP-D4 in C-PCM water, in PySCF, 9 runs (2 to 15 atoms): 12 to 279 s each on 4 vCPUs (AMD EPYC, Intel Xeon).", "vibrations by B3LYP-D4 in C-PCM water, in PySCF, 5 runs (2 to 15 atoms): 7 to 311 s each on 4 vCPUs (AMD EPYC, Intel Xeon).", "search by a learned potential (OrbMol-v2) plus a model of solvation, 3 runs (2 to 10 atoms): 11 to 249 s each on 4 vCPUs (AMD EPYC).", "def2-TZVPD single points in PySCF, in four functionals in SMD water, and in ωB97M-V also in C-PCM and a vacuum, 6 runs (2 to 16 atoms): 11 to 563 s each on 4 vCPUs (AMD EPYC)."]}